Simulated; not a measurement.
{"material": "amorphous SiO₂/largely crystalline HfO₂ with an oxide layer of 50% Ge and 50% V, at 3.6×10¹⁴ cations/cm²", "family": "thinner and thicker dipole layers between amorphous silica and largely crystalline hafnia", "design": {"dopant": "V", "codopant": "Ge", "share": 50, "cations": 4}, "added_cations_1e14_per_cm2": {"Ge": 1.81, "V": 1.81}, "method": "Learned potentials made this structure. NEP89 quenched the two films, and PET-MAD relaxed them, and then, with every mass set to 25 u, melted the middle of the stack at 5000 K, held it at 3200 K for 4.5 ps, cooled it to 1400 K in 9 ps and then to 100 K, and relaxed it. r²SCAN at 500 eV (PAW, Γ point, dipole correction) then relaxed it for up to 12 steps, towards 0.12 eV/Å. Atoms tagged 0 stayed where the potentials put them, and those tagged 2 moved as one body. The undoped stacks' and crystalline oxides' values were calculated beforehand in the DFT code, with the same PAW files. A threshold shift is the vacuum step of a blank, which is the same stack with a layer of HfO₂, less this stack's. The blank's layer has as many cations as this one. What HSE06 adds to the blank is taken from a blank with eight. No cell was tested for whether bonds still join the silica to the hafnia.", "check_against_measurements": "At this dose the method failed its check. With La, Al and Y, mean shifts from the blank were 0.165 V off, where predicting no shift gives 0.166, though the three came out in the measured order. From the stack with no layer, which wasn't the check's zero, they were 0.05 V off. The measured values were interpolated or scaled from other doses, and the other elements and quantities are unchecked at this one. No measured shift was compared for Ge. No measured shift was compared for V.", "limits": "There is no silicon channel, gate metal or fixed charge, and the layer was put at the interface by hand. The potentials have no explicit long-range electrostatics. PET-MAD's energies favour large dipoles more than r²SCAN's do, so it probably exaggerates differences between layers. The slab's free faces can set its gap. The melt's height is fixed by an assumed volume for each oxide, which the added thickness mostly repeats.", "note": "This is one small glass. Its step scatters from glass to glass by 0.6 to 1.2 V, depending on the layer, so only the mean of many is a prediction. A state's shares are as the DFT code divides it among the atoms, and another division would give other shares.", "zero_of_the_shifts": "The blank only adds HfO₂ to HfO₂, which should shift nothing, yet its vacuum step lies 0.21 ± 0.05 V from that of the stack with no layer, for an unknown cause. So the zero of these shifts is unsure by about that much, and those from the blank were mostly more negative than the measured ones. This layer's mean shift is negative from the blank and positive from the stack with no layer, so the calculation doesn't show which way it moves a threshold.", "threshold_shift_of_all_cells_V": {"mean": -0.14, "standard_error": 0.072, "cells": 121, "mean_from_the_stack_with_no_layer": 0.063}, "r2SCAN": {"vacuum_step_hafnia_less_silica_eV": -2.128, "slab_gap_eV": 3.131, "highest_filled_state_shares": {"Si": 0.01, "O": 0.95, "Hf": 0.03, "Ge": 0.01, "V": 0.0}, "lowest_empty_state_shares": {"Si": 0.0, "O": 0.25, "Hf": 0.04, "Ge": 0.0, "V": 0.7}, "threshold_shift_V": -0.279, "largest_force_left_eV_per_angstrom": 0.093, "dopants": {"Ge": {"effective_coordination_number": 4.19, "oxygen_bond_angstrom": 1.787, "share_of_its_oxygens_on_Si": 0.11, "share_of_its_oxygens_on_Hf": 0.89}, "V": {"effective_coordination_number": 3.59, "oxygen_bond_angstrom": 1.713, "share_of_its_oxygens_on_Si": 0.25, "share_of_its_oxygens_on_Hf": 0.62}}, "Si_O_Si_bridges": 44, "oxygens_on_one_Si": 8, "O_O_bonds": 0}, "structure_from_the_learned_potentials": {"cell_angstrom": [10.5, 10.5, 28.0], "elements": "Si O O O O O Si O O O O O Si Si O Si O O O Si O O O Si O Si Si Si O O Si Si O Si Si Si O O O Si Si O Si O O Si O O O O O Si O Si O O O O Si O Si O Si O O O O O O O O O O O O O O O Hf Hf O O O O O Hf Hf Hf Hf O O O O O O O Hf O Hf Hf O Hf O Hf Hf O O O O O Hf O O O O O O Hf O O O Hf O O Hf Hf O Hf O O Hf O Hf Hf O Hf O O O O O O Hf Hf Ge O O O O O Ge V V O O O O", "tags": "1101111100111111100001001000011101100010000010000010101010100010111001111112221212212121112122112122222122211121121221121211111222122122111222111111111111111", "positions_angstrom": [[10.373, 1.305, 11.686], [1.355, 5.035, 12.691], [5.498, 1.942, 7.781], [5.425, 7.834, 11.756], [8.954, 0.744, 12.165], [3.606, 8.1, 9.849], [2.592, 6.924, 9.381], [4.008, 4.358, 12.099], [8.62, 5.064, 6.681], [3.021, 6.167, 7.987], [3.323, 1.163, 12.583], [6.653, 4.542, 11.41], [4.969, 8.694, 10.494], [5.524, 3.743, 12.268], [3.272, 6.724, 12.952], [0.126, 2.485, 15.039], [7.815, 6.842, 11.824], [2.45, 4.68, 5.778], [6.457, 4.384, 8.01], [3.416, 8.642, 6.242], [3.221, 0.674, 7.421], [8.108, 5.697, 9.39], [1.993, 8.897, 7.038], [6.089, 3.212, 6.959], [9.576, 1.268, 14.907], [8.752, 9.887, 7.303], [2.376, 6.126, 6.472], [6.188, 8.374, 7.793], [5.011, 3.895, 5.955], [3.694, 1.684, 9.894], [2.788, 5.431, 12.072], [4.324, 1.187, 11.318], [9.232, 0.253, 6.004], [7.976, 5.44, 11.025], [10.473, 4.186, 12.695], [0.744, 7.982, 7.565], [3.233, 3.182, 7.774], [9.786, 8.64, 7.476], [1.122, 7.579, 9.098], [7.53, 5.58, 7.797], [8.826, 3.444, 6.582], [0.48, 1.343, 7.621], [0.002, 1.269, 6.062], [3.533, 9.895, 5.212], [2.526, 5.825, 10.537], [3.462, 3.5, 6.174], [7.404, 2.807, 6.111], [4.726, 8.61, 7.175], [8.807, 0.345, 8.622], [3.287, 2.171, 5.268], [0.619, 2.97, 16.544], [3.953, 1.818, 8.323], [0.924, 0.286, 12.438], [2.821, 0.724, 5.815], [9.312, 4.77, 11.714], [9.991, 2.781, 5.654], [5.857, 3.766, 13.859], [9.069, 2.975, 8.124], [6.734, 7.669, 12.704], [6.768, 6.92, 7.375], [9.789, 1.638, 8.681], [0.836, 6.633, 6.634], [2.093, 0.674, 13.522], [7.237, 9.408, 7.129], [4.85, 10.211, 10.991], [10.48, 1.544, 10.101], [8.626, 3.66, 17.267], [3.229, 7.18, 5.561], [1.272, 0.677, 5.3], [1.012, 7.384, 16.231], [10.118, 3.828, 14.254], [6.136, 8.589, 9.376], [9.362, 6.331, 14.584], [8.959, 5.395, 19.145], [1.167, 1.944, 18.748], [10.141, 5.393, 22.739], [2.084, 5.398, 22.778], [7.652, 3.65, 20.97], [2.544, 1.816, 16.986], [0.936, 0.143, 22.359], [10.328, 8.718, 14.012], [10.178, 3.642, 20.782], [2.085, 8.892, 22.778], [3.696, 10.455, 17.189], [4.886, 5.404, 22.72], [0.097, 0.192, 18.613], [3.516, 8.897, 21.244], [10.302, 3.528, 18.528], [2.415, 9.089, 16.322], [1.209, 0.176, 16.851], [4.887, 1.904, 22.722], [0.982, 8.826, 18.646], [10.178, 7.144, 20.782], [4.927, 7.149, 20.762], [3.881, 1.708, 18.96], [6.384, 10.338, 18.023], [8.769, 5.4, 21.266], [8.962, 0.148, 17.416], [8.769, 1.9, 21.266], [0.936, 7.145, 22.361], [7.654, 7.152, 20.971], [6.177, 0.152, 22.354], [4.886, 8.902, 22.718], [8.924, 10.134, 13.842], [0.938, 3.644, 22.361], [2.398, 0.144, 20.96], [4.926, 3.648, 20.766], [9.127, 1.931, 19.148], [6.446, 7.368, 17.445], [0.862, 5.4, 18.276], [6.179, 3.651, 22.353], [6.854, 1.825, 15.71], [9.0, 7.033, 17.154], [7.326, 5.402, 22.783], [3.641, 5.582, 15.385], [2.401, 3.648, 20.964], [10.141, 8.901, 22.738], [4.899, 7.118, 18.696], [6.367, 2.389, 18.728], [2.088, 1.894, 22.778], [2.393, 9.961, 14.521], [6.179, 7.152, 22.35], [4.227, 8.978, 19.226], [8.458, 8.888, 15.576], [2.512, 5.626, 17.136], [7.596, 5.43, 17.595], [1.612, 1.915, 14.527], [3.518, 1.897, 21.246], [7.329, 1.904, 22.788], [7.65, 0.154, 20.972], [4.928, 3.709, 18.604], [7.326, 8.903, 22.784], [3.517, 5.399, 21.246], [7.798, 8.921, 17.453], [2.398, 7.147, 20.959], [8.768, 8.903, 21.265], [6.188, 5.357, 18.98], [8.88, 8.706, 19.145], [4.041, 8.196, 15.119], [4.925, 0.15, 20.765], [10.146, 1.894, 22.735], [10.177, 0.141, 20.779], [10.364, 7.19, 18.682], [7.707, 1.763, 17.497], [4.745, 0.108, 18.68], [7.365, 9.061, 13.171], [0.396, 2.746, 12.149], [3.66, 5.509, 19.053], [6.05, 6.763, 13.936], [3.345, 7.404, 17.418], [5.603, 3.001, 15.408], [4.316, 6.781, 14.356], [9.884, 7.635, 15.3], [5.502, 2.221, 11.705], [5.914, 4.251, 16.713], [3.115, 3.744, 17.51], [4.09, 2.23, 15.715]]}, "structure_after_r2SCAN": {"cell_angstrom": [10.5, 10.5, 28.0], "elements": "Si O O O O O Si O O O O O Si Si O Si O O O Si O O O Si O Si Si Si O O Si Si O Si Si Si O O O Si Si O Si O O Si O O O O O Si O Si O O O O Si O Si O Si O O O O O O O O O O O O O O O Hf Hf O O O O O Hf Hf Hf Hf O O O O O O O Hf O Hf Hf O Hf O Hf Hf O O O O O Hf O O O O O O Hf O O O Hf O O Hf Hf O Hf O O Hf O Hf Hf O Hf O O O O O O Hf Hf Ge O O O O O Ge V V O O O O", "tags": "1101111100111111100001001000011101100010000010000010101010100010111001111112221212212121112122112122222122211121121221121211111222122122111222111111111111111", "positions_angstrom": [[10.328, 1.532, 11.668], [1.376, 5.204, 12.727], [5.498, 1.942, 7.781], [5.48, 8.004, 11.804], [8.877, 1.114, 12.172], [3.627, 8.101, 9.875], [2.604, 6.941, 9.372], [4.021, 4.451, 12.117], [8.62, 5.064, 6.681], [3.021, 6.167, 7.987], [3.234, 1.125, 12.467], [6.645, 4.615, 11.293], [4.983, 8.746, 10.48], [5.539, 3.838, 12.194], [3.331, 6.864, 12.874], [0.229, 2.616, 14.971], [7.835, 6.92, 11.74], [2.45, 4.68, 5.778], [6.457, 4.384, 8.01], [3.416, 8.642, 6.242], [3.221, 0.674, 7.421], [8.145, 5.732, 9.35], [1.993, 8.897, 7.038], [6.089, 3.212, 6.959], [9.724, 1.362, 14.893], [8.752, 9.887, 7.303], [2.376, 6.126, 6.472], [6.188, 8.374, 7.793], [5.011, 3.895, 5.955], [3.655, 1.744, 9.883], [2.815, 5.54, 12.068], [4.307, 1.235, 11.275], [9.232, 0.253, 6.004], [7.987, 5.507, 10.97], [10.515, 4.324, 12.631], [0.744, 7.982, 7.565], [3.233, 3.182, 7.774], [9.786, 8.64, 7.476], [1.135, 7.598, 9.1], [7.53, 5.58, 7.797], [8.826, 3.444, 6.582], [0.48, 1.343, 7.621], [0.002, 1.269, 6.062], [3.533, 9.895, 5.212], [2.53, 5.834, 10.519], [3.462, 3.5, 6.174], [7.404, 2.807, 6.111], [4.726, 8.61, 7.175], [8.807, 0.345, 8.622], [3.287, 2.171, 5.268], [0.772, 3.186, 16.424], [3.953, 1.818, 8.323], [0.718, 0.433, 12.561], [2.821, 0.724, 5.815], [9.323, 4.855, 11.671], [9.991, 2.781, 5.654], [6.006, 3.934, 13.74], [9.069, 2.975, 8.124], [6.856, 7.824, 12.65], [6.768, 6.92, 7.375], [9.789, 1.638, 8.681], [0.836, 6.633, 6.634], [2.058, 0.752, 13.495], [7.237, 9.408, 7.129], [4.872, 10.289, 10.893], [10.505, 1.554, 10.086], [8.799, 3.855, 17.12], [3.229, 7.18, 5.561], [1.272, 0.677, 5.3], [1.129, 7.478, 16.088], [10.129, 3.888, 14.153], [6.149, 8.575, 9.377], [9.411, 6.394, 14.497], [9.136, 5.608, 18.977], [1.347, 2.154, 18.622], [10.357, 5.587, 22.571], [2.3, 5.592, 22.61], [7.868, 3.844, 20.802], [2.717, 1.997, 16.842], [1.152, 0.337, 22.19], [10.442, 8.702, 13.796], [10.394, 3.836, 20.613], [2.301, 9.086, 22.61], [3.822, 10.628, 17.045], [5.101, 5.598, 22.552], [0.258, 0.411, 18.46], [3.732, 9.091, 21.075], [10.487, 3.732, 18.38], [2.476, 9.231, 16.31], [1.343, 0.418, 16.726], [5.103, 2.098, 22.553], [1.19, 9.009, 18.352], [10.394, 7.338, 20.614], [5.143, 7.343, 20.593], [4.073, 1.888, 18.8], [6.55, 10.508, 17.843], [8.985, 5.594, 21.098], [9.116, 0.337, 17.3], [8.984, 2.094, 21.097], [1.152, 7.339, 22.192], [7.87, 7.346, 20.802], [6.393, 0.346, 22.185], [5.102, 9.096, 22.549], [9.159, 10.27, 13.683], [1.153, 3.838, 22.192], [2.614, 0.338, 20.792], [5.142, 3.842, 20.597], [9.317, 2.128, 18.989], [6.621, 7.565, 17.296], [1.047, 5.581, 18.174], [6.394, 3.845, 22.185], [7.007, 1.997, 15.56], [9.156, 7.23, 16.995], [7.542, 5.596, 22.615], [3.83, 5.776, 15.276], [2.616, 3.842, 20.795], [10.357, 9.094, 22.569], [5.078, 7.306, 18.529], [6.549, 2.553, 18.566], [2.304, 2.088, 22.61], [2.33, 10.033, 14.471], [6.394, 7.346, 22.182], [4.407, 9.166, 19.061], [8.688, 9.095, 15.426], [2.686, 5.775, 17.014], [7.766, 5.622, 17.429], [1.719, 2.071, 14.443], [3.733, 2.091, 21.078], [7.544, 2.098, 22.62], [7.866, 0.348, 20.803], [5.126, 3.885, 18.442], [7.542, 9.097, 22.616], [3.732, 5.593, 21.077], [7.983, 9.112, 17.286], [2.613, 7.341, 20.79], [8.984, 9.097, 21.096], [6.37, 5.544, 18.813], [9.095, 8.895, 18.979], [4.104, 8.399, 15.012], [5.141, 0.344, 20.596], [10.362, 2.088, 22.566], [10.392, 0.334, 20.611], [10.542, 7.372, 18.492], [7.892, 1.965, 17.325], [4.923, 0.29, 18.5], [7.584, 9.195, 13.029], [0.523, 2.933, 12.011], [3.854, 5.685, 18.895], [6.192, 6.982, 13.932], [3.485, 7.568, 17.304], [5.755, 3.166, 15.274], [4.43, 7.0, 14.242], [10.014, 7.713, 15.135], [5.448, 2.29, 11.711], [6.082, 4.415, 16.567], [3.297, 3.912, 17.377], [4.24, 2.395, 15.563]]}, "run_times": ["melt and quench of 2 cells with the learned potential PET-MAD, 64 runs (157 atoms): 1,964 to 4,456 s each on 4 vCPUs (AMD EPYC, Intel Xeon).", "r²SCAN relaxation, 128 runs (157 atoms): 90 to 927 s each on 16 vCPUs (AMD EPYC, Intel Xeon).", "HSE06 single point, 4 runs (157 atoms): 409 to 701 s each on 16 vCPUs (AMD EPYC)."]}